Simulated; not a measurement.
{"formula": "BaCa2LaIr", "space_group": "P4/mmm", "property": "electric field gradients and quadrupole couplings", "method": {"name": "r²SCAN", "program": "dft", "known_error": "These runs use's own PAW data, which differ from the ground state's."}, "notes": ["The gradients are for atoms at rest. Vzz is the tensor's principal value of largest size. A coupling is the size of eQVzz/h, for the isotope's tabulated quadrupole moment Q (Stone, IAEA, INDC(NDS)-0833, 2021).", "Spin–orbit coupling is left out, which can move the gradients at and beside Ir. In our tests it moved some heavy elements' by next to nothing, and Bi's in Bi₂Se₃ by over half."], "caution": "Some of these results are doubtful; see the notes after them.", "values": {"sites": {"Ba": {"Vzz_1e21_V_per_m2": 0.43, "asymmetry": 0.0, "isotope": "137Ba", "quadrupole_coupling_size_MHz": 2.47, "highest_NQR_line_MHz": 1.23}, "Ca": {"Vzz_1e21_V_per_m2": -5.81, "asymmetry": 0.03, "isotope": "43Ca", "quadrupole_coupling_size_MHz": 5.73, "highest_NQR_line_MHz": 1.23}, "La": {"Vzz_1e21_V_per_m2": -9.8, "asymmetry": 0.0, "isotope": "139La", "quadrupole_coupling_size_MHz": 48.8, "highest_NQR_line_MHz": 10.5}, "Ir": {"Vzz_1e21_V_per_m2": 26.4, "asymmetry": 0.0, "Vzz_axis": "along c (towards a neighbouring La)", "isotope": "191Ir", "quadrupole_coupling_size_MHz": 522, "highest_NQR_line_MHz": 261}}}, "structure": {"cell": {"a": 5.836, "c": 5.528}, "sites": [["Ba", "1a", 0, 0, 0], ["Ca", "2e", 0, 0.5, 0.5], ["La", "1c", 0.5, 0.5, 0], ["Ir", "1d", 0.5, 0.5, 0.5]], "relaxed_in": "r²SCAN", "starting_structure": "a calculated one from the Alexandria database"}, "ground_state": {"method": "r²SCAN", "program": "dft", "energy_above_hull_meV_per_atom": null, "magnetic_order": null}, "notes_on_the_results": {"notes": ["By Löwdin's projections in the DFT code, Ir's d orbitals hold 8.22 electrons, and dxy + dx²−y² − (dxz + dyz)/2 − dz² is +0.18, with z along the axis of Vzz. These counts move charge from anions to cations, so they compare only between sites with like neighbours, and to about 0.03 electron. A positive imbalance makes Vzz more positive, but uneven p orbitals, which aren't counted, often outweigh it.", "The gradient at Ir is less sure than the known error says.", "At Ba, Ca and La, a coarser mesh of k-points may change the gradient by up to a quarter, or by 0.04 × 10²¹ V/m² where it is small.", "The remaining notes are on the crystal's structure and ground state.", "We don't give the energy above the hull, which is in doubt."]}, "run_times": {"this_property": ["r²SCAN single point with electric field gradients (5 atoms, 2,000 k-points): 42 s on 4 vCPUs (Intel Xeon).", "r²SCAN single point with electric field gradients on a coarser k-mesh as a check (5 atoms, 972 k-points): 17 s on 4 vCPUs (Intel Xeon).", "r²SCAN single point (5 atoms, 432 k-points): 13 s on 4 vCPUs (AMD EPYC).", "Together these used 4.8 vCPU-minutes."]}}